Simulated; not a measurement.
{"formula": "Pb2(CN2)Br2", "space_group": "C2/m", "property": "spin–orbit splittings at the band edges", "method": {"name": "r²SCAN with spin–orbit coupling", "program": "dft", "known_error": "In our tests on 11 semiconductors with no atom heavier than tellurium, r²SCAN's split-off energies were typically 5% under the measured ones (in Carrier and Wei, arXiv:cond-mat/0403409), while its gaps are usually too narrow, and its spin splittings have had only one test against measurement (Sakano et al., arXiv:1205.3005)."}, "notes": ["The bands, and so the gap, were made self-consistent with spin–orbit coupling, with no atom moved.", "The crystal has an inversion, which with time reversal keeps every level twofold, so no band's spins are split.", "Coordinates of k are in the reciprocal axes of the conventional cell.", "The remaining notes are on the crystal's structure and ground state.", "Without spin–orbit coupling, the gap in r²SCAN+rVV10 of a halide of Tl or Pb is typically about 10% too narrow.", "With spin–orbit coupling a gap in r²SCAN+rVV10 is usually too narrow, so it needn't be nearer the real one than the gap without."], "structure": {"cell": {"a": 9.891, "b": 4.184, "c": 7.766, "beta": 97.39}, "sites": [["Pb", "4i", 0.3111, 0, 0.2125], ["C", "2a", 0, 0, 0], ["N", "4i", 0.1176, 0, 0.9638], ["Br", "4i", 0.3745, 0, 0.657]], "relaxed_in": "r²SCAN+rVV10", "starting_structure": "a calculated one from the Alexandria database"}, "values": {"r²SCAN_gap_without_the_coupling_eV": 2.73, "r²SCAN_gap_with_the_coupling_eV": 2.32, "valence_top_at": "zone-boundary point k = (1, 0, −0.5)", "conduction_bottom_at": "near k = (0.29, 0, −0.4)", "valence_spin_splitting_meV": 0, "valence_spin_splitting_coefficient_α_eV_Å": 0, "conduction_spin_splitting_meV": 0, "conduction_spin_splitting_coefficient_α_eV_Å": 0}, "ground_state": {"method": "r²SCAN+rVV10", "program": "dft", "energy_above_hull_meV_per_atom": 0, "magnetic_order": "none"}, "notes_on_the_results": {"notes": ["Without the coupling, neither edge is a threefold level that lies clear of the other bands, so no split-off energy is given."]}, "run_times": {"this_property": ["r²SCAN single point, 2 runs (7 atoms): 7 s (60 k-points) and 9 s (240 k-points) on 4 vCPUs (Intel Xeon).", "r²SCAN single point with band energies, 3 runs (7 atoms, 60 k-points): from 7 s (bands at 22 k-points) to 16 s (bands at 132 k-points) on 4 vCPUs (Intel Xeon), summing to 35 s.", "r²SCAN+SOC single point with band energies (7 atoms, 60 k-points, with a search for the band edges over many further k-points): 5 s on 16 vCPUs (AMD EPYC).", "Together these used 4.7 vCPU-minutes."]}}